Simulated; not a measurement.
{"formula": "Y2Fe3Rh", "space_group": "P6_3/mmc", "property": "Bader charges", "method": {"name": "r²SCAN, with Bader's analysis of the density", "program": "our DFT code", "known_error": "In our tests on over 100 crystals, our DFT code's and VASP's mean charges of an element differed by 0.01 e in the median, and by about 0.3 e at most, in perchlorates, where our DFT code's match a calculation with all the electrons."}, "notes": ["A Bader charge is not an oxidation state: in a salt it's usually smaller, and in an alloy it also counts how the atoms share the space.", "Our own script averages the atoms' charges, and gives any maximum of the density on a bond between two like atoms of a non-metal or metalloid to those atoms.", "Electrons between the atoms, as in an electride, count as an atom's unless the density has a maximum there.", "The remaining notes are on the crystal's structure and ground state.", "r²SCAN puts the magnetic metals Cr, Fe and Co too low in energy beside many of their compounds, so one that has been made can seem unstable, most of all where that element is among its competing phases.", "r²SCAN can give a metal moments that are too large, or that the real one lacks, and can choose the wrong order."], "values": {"mean_charges_e": {"Y": 1.48, "Fe": -0.45, "Rh": -1.59}, "mean_basin_volumes_Å3": {"Y": 15.2, "Fe": 16.7, "Rh": 22.8}}, "structure": {"cell": {"a": 5.194, "c": 8.831}, "sites": [["Y", "4f", "1/3", "2/3", 0.0635], ["Fe", "6h", 0.8329, 0.6658, 0.25], ["Rh", "2a", 0, 0, 0]], "relaxed_in": "r²SCAN", "starting_structure": "a calculated one from the Alexandria database"}, "ground_state": {"method": "r²SCAN", "program": "our DFT code", "energy_above_hull_meV_per_atom": 119, "magnetic_order": "ferromagnetic"}, "run_times": {"this_property": ["Our DFT code, r²SCAN single point with Bader charges (12 atoms, 600 k-points, spin-polarised): 44 s on 16 vCPUs (Intel Xeon)."]}}